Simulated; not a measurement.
{"material": "amorphous La₂O₃", "defect": "interstitial Na", "method": "These results are calculated by density functional theory, in the hybrid HSE06 unless a key names another functional. The film is modelled by 6 periodic cells, with no surface, which were chosen from 9 for a low energy and a wide gap. First the learned potential PET-MAD-S 1.6 quenched them from the melt at about 400 K/ps, with springs to keep hot anions from pairing. r²SCAN then aged each by keeping whichever of over 100 local disturbances lowered it, and r²SCAN+rVV10 relaxed it to zero stress. Plain r²SCAN then relaxed its atoms once more. Each site is a random hollow of a cell. The film only relaxes about the defect, and isn't melted or annealed with it, so an impurity that was there during growth may be bonded otherwise. The search can move the defect by a bond or more, and to another place at each charge. Our plane-wave PAW DFT code relaxed each charge at fixed volume and spin, first in r²SCAN (500 eV) from distorted starts and from the neighbouring charges' structures, and then in HSE06 (450 eV) from the best of those, at Γ. Spin–orbit coupling and zero-point motion are left out. Charged cells have Kumagai and Oba's correction, and vertical levels that of Gake et al., both in our own code, with the film's dielectric constants from perturbation theory in r²SCAN, at Γ in one to three of its cells.", "known_error": "In our tests, mostly on vacancies, H and main-group guests in oxides and nitrides, a site's thermodynamic level in HSE06 moved by 0.05 eV in VASP at the same structures (root mean square), by 0.2 in a cell four times as large, and by 0.2 with 60% more starts, which moved a mean of six sites by 0.1. Most hardly moved, and a few by 1 eV or more. Those starts moved HSE06's vertical levels by 0.4 eV, and formation energies in both HSE06 and r²SCAN by 0.2, apart from two sites in Si₃N₄. Where we compared them, HSE06's gaps of such cells lay from about 1.5 eV under measured ones (SiO₂ and AlN) to about 1 over (Nb₂O₅), so whether a level near an edge is in a real film's gap isn't settled.", "check_against_measurements": "In HSE06, eleven vertical levels in amorphous oxides were 0.9 eV from measured absorption, photoemission and detrapping energies (root mean square), which misses our bar of 0.6, though an absorption also has the attraction that these leave out. The error in a change was 1.2 eV, against 2.1 for predicting none. HSE06's thermodynamic levels in two silicate glasses failed against redox potentials in melts: under 80% of pairs were in order, and changes were worse than predicting none. A melt compensates each charge and these cells don't, and the errors follow the defect's charge, by about 1 eV for each unit.", "definitions": "A level is the Fermi level at which two relaxed charges are equal in energy, whatever barrier lies between them. A vertical level keeps the atoms of its first charge, and has no attraction between electron and hole. Each method's edges are its own highest filled and lowest empty levels of the same cell with nothing added. They can be tail states, and they and the film's own traps can lie on the miscoordinated atoms that a fast quench leaves. U is the level at which a charge gains an electron less that at which it loses one. It is given only at sites where every carrier is on or beside the defect, and the spin on the Na changes in both steps with no bond between anions made or broken, so its mean needn't be the difference of the mean levels. A carrier counts as spread if under about half of it lies in a sphere of 15 atoms' volume. So small a cell can't hold a shallow, hydrogen-like state. A state with no unpaired electron is spin-restricted. Each method has its own state of each charge, which is the lowest that it found, except that one with a spread carrier has to be 0.7 eV lower to count, and one with a carrier trapped elsewhere 0.5 eV. Charges that weren't tried can be lower, as the film itself can trap further carriers. A bond is any contact within 0.45 Å of the covalent radii's sum that no third atom bridges at over 80°. Formation energies have the Fermi level at the method's own valence edge, and exchange atoms with bcc Na. They leave out what the glass itself gained, where undoing the defect shows a gain. If the Na held all the change, its formal valence would be the charge. An atom's spin or share is that in its Voronoi cell.", "charges_tried": ["+1", "0"], "site": "5 of 6", "place_angstrom": [9.1, 4.24, 1.56], "the_host_cells_atoms_by_number_of_bonds_in_r2scan": {"La": {"5": 8, "6": 17, "7": 15, "8": 2}, "O": {"3": 3, "4": 47, "5": 12, "6": 1}}, "structure_before_relaxing_made_from_the_r2scan_host": {"lattice_angstrom": [[12.421, 0.421, 0.186], [0.425, 12.312, 0.241], [0.185, 0.238, 12.143]], "positions_angstrom": {"La1": [4.16, 7.69, 5.84], "La2": [9.65, 11.9, 9.86], "La3": [10.95, 7.91, 4.19], "La4": [7.41, 8.99, 4.88], "La5": [1.46, 9.87, 4.12], "La6": [0.98, 8.54, 7.6], "La7": [1.62, 6.64, 2.17], "La8": [3.49, 9.17, 10.96], "La9": [10.35, 8.55, 9.67], "La10": [2.48, 11.75, 0.96], "La11": [3.89, 10.97, 7.68], "La12": [0.43, 1.17, 6.45], "La13": [2.88, 1.97, 9.9], "La14": [11.09, 0.85, 3.43], "La15": [5.96, 11.67, 10.76], "La16": [8.38, 11.49, 2.75], "La17": [4.83, 6.02, 12.04], "La18": [8.47, 5.75, 6.68], "La19": [6.52, 2.39, 9.13], "La20": [6.88, 8.6, 8.55], "La21": [10.77, 6.17, 0.32], "La22": [4.8, 8.68, 2.32], "La23": [4.47, 5.54, 8.35], "La24": [11.04, 4.44, 4.1], "La25": [4.81, 12.5, 3.65], "La26": [1.34, 4.95, 6.2], "La27": [11.62, 10.38, 1.04], "La28": [1.58, 5.58, 10.2], "La29": [1.01, 11.6, 9.94], "La30": [7.2, 2.44, 3.92], "La31": [7.65, 8.65, 12.23], "La32": [7.83, 6.08, 2.73], "La33": [10.48, 10.85, 6.29], "La34": [9.29, 2.31, 6.63], "La35": [1.57, 3.12, 1.08], "La36": [8.09, 5.39, 10.48], "La37": [11.13, 4.41, 8.86], "La38": [4.08, 2.4, 6.28], "La39": [5.24, 2.47, 0.69], "La40": [7.07, 12.0, 6.69], "La41": [11.02, 2.14, 12.18], "La42": [4.62, 4.96, 3.65], "O43": [3.0, 7.71, 3.79], "O44": [6.21, 4.19, 10.94], "O45": [0.93, 1.55, 11.61], "O46": [8.65, 6.51, 12.48], "O47": [6.22, 6.57, 7.38], "O48": [10.91, 5.13, 6.61], "O49": [0.17, 11.58, 5.33], "O50": [8.94, 6.93, 8.77], "O51": [10.26, 6.12, 2.58], "O52": [5.58, 9.43, 6.55], "O53": [8.47, 3.92, 8.38], "O54": [4.4, 3.28, 8.46], "O55": [2.92, 3.92, 11.28], "O56": [3.86, 4.99, 5.91], "O57": [12.84, 6.0, 4.26], "O58": [6.54, 7.21, 10.6], "O59": [2.16, 9.82, 9.03], "O60": [6.74, 2.1, 6.32], "O61": [6.37, 0.97, 2.03], "O62": [1.81, 2.81, 5.64], "O63": [5.86, 7.16, 4.21], "O64": [1.36, 10.24, 11.85], "O65": [5.23, 9.75, 0.22], "O66": [5.13, 9.86, 9.39], "O67": [8.86, 0.67, 4.42], "O68": [4.46, 12.48, 5.9], "O69": [12.52, 8.84, 2.68], "O70": [11.47, 10.37, 8.65], "O71": [3.43, 11.86, 10.85], "O72": [0.65, 5.27, 0.39], "O73": [5.96, 6.87, 1.39], "O74": [3.56, 6.82, 10.21], "O75": [2.58, 9.47, 6.21], "O76": [9.76, 10.01, 4.17], "O77": [1.96, 0.55, 8.1], "O78": [4.83, 2.62, 4.08], "O79": [1.05, 4.01, 8.54], "O80": [11.15, 2.11, 8.19], "O81": [6.52, 4.14, 2.39], "O82": [6.75, 11.35, 4.43], "O83": [8.04, 13.15, 10.68], "O84": [10.39, 4.28, 11.19], "O85": [0.61, 11.32, 2.32], "O86": [4.95, 1.61, 10.93], "O87": [12.11, 9.07, 5.85], "O88": [11.63, 2.87, 2.13], "O89": [8.2, 9.97, 10.22], "O90": [8.64, 4.17, 4.69], "O91": [7.45, 9.22, 2.36], "O92": [10.29, 12.47, 1.75], "O93": [10.29, 8.6, -0.15], "O94": [3.28, 4.7, 1.86], "O95": [2.38, 6.64, 7.57], "O96": [11.16, 2.42, 5.19], "O97": [3.21, 1.4, 1.52], "O98": [11.44, 12.35, 11.29], "O99": [5.79, 12.6, 8.54], "O100": [9.22, 12.53, 7.67], "O101": [3.27, 7.61, 0.82], "O102": [3.46, 10.71, 2.91], "O103": [8.82, 7.14, 4.86], "O104": [11.84, 6.82, 9.96], "O105": [8.43, 9.8, 6.94], "Na106": [9.1, 4.24, 1.56]}}, "gap_in_hse06_ev": 4.7, "gap_in_r2scan_ev": 3.69, "levels": [{"charges": "+1/0", "above_valence_edge_in_hse06_ev": 3.87, "below_conduction_edge_in_hse06_ev": 0.82, "above_valence_edge_in_r2scan_ev": 3.13}], "states_in_hse06": [{"charge": "+1", "unpaired_electrons": 0, "lowest_of_the_charges_tried_at_fermi_levels": "below 3.87 eV", "formation_energy_in_r2scan_ev": -2.37, "correction_included_in_hse06_ev": 0.14, "bonds_of_the_added_Na": "O at 2.31, O at 2.43, O at 2.43, O at 2.46 Å", "unpaired_electrons_tried_in_either_method": [0], "starts": {"HSE06": 1, "r²SCAN": 7}, "largest_force_ev_per_angstrom": 0.025, "relaxed_positions_of_atoms_that_moved_over_0.15_angstrom": {"La32": [7.79, 6.22, 2.8], "La36": [8.06, 5.52, 10.3], "O44": [6.43, 4.13, 11.19], "O84": [10.2, 4.12, 11.31], "O104": [11.73, 6.65, 10.11], "Na106": [8.1, 3.78, 0.66]}}, {"charge": "0", "unpaired_electrons": 1, "carriers": "on or beside the defect", "lowest_of_the_charges_tried_at_fermi_levels": "above 3.87 eV", "formation_energy_in_r2scan_ev": 0.76, "bonds_of_the_added_Na": "O at 2.37, O at 2.46, O at 2.53, O at 2.57 Å", "atoms_with_most_spin": [{"atom": "Na106", "spin": 0.3}, {"atom": "La30", "spin": 0.12, "from_the_added_atom_angstrom": 3.6, "bonds": "O at 2.38, O at 2.39, O at 2.41, O at 2.48, O at 2.49, O at 2.58 Å"}], "unpaired_electrons_tried_in_either_method": [1], "starts": {"HSE06": 1, "r²SCAN": 13}, "largest_force_ev_per_angstrom": 0.029, "relaxed_positions_of_atoms_that_moved_over_0.15_angstrom": {"La36": [8.07, 5.49, 10.32], "O44": [6.43, 4.13, 11.18], "O84": [10.29, 4.14, 11.27], "O88": [11.85, 2.82, 2.18], "O90": [8.67, 4.15, 4.85], "O92": [10.34, 12.26, 1.75], "O104": [11.75, 6.68, 10.09], "Na106": [8.16, 3.76, 0.74]}}]}